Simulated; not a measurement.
{"property": "core-level binding energies and their shifts (XPS)", "surface": "Si(100)-(2×1), with one H on each dimer atom", "species": "ZnMe2 (dimethylzinc), after a reaction on the surface. It is split into CH3Zn (bonded to the surface's Si) and CH3 (bonded to the surface's Si). Within the adsorbate 1 Zn–C bond opened. Within the slab 1 Si–Si bond opened.", "structure_from": "r²SCAN+rVV10 in our DFT code relaxed it, after a search with a learned potential. That search was for the whole adsorbate and met this product on the way, so other products may lie lower, and the barrier to it wasn't calculated. In that functional it lies at -0.60 eV from the clean slab and the free adsorbate.", "series": ["Core levels of the products of the adsorption of ZnMe2 on the metals, nitrides and oxides that meet in selective deposition, changing the surface", "Core levels of the products of the adsorption of ZnMe2 on Si(100), changing how the surface is ended"], "slab": "The slab was cut from the bulk crystal, with 7 atomic layers and an H-capped back. The lowest 2 layers and their H are held. Here its cell has 56 Si, 30 H, Zn and 2 C in all, on 1.18 nm², which makes 0.85 of the added species per nm². This is the flat monohydride, whereas a wafer that was last cleaned in HF is rougher and richer in H.", "definition": "A binding energy is the energy that takes one electron out of that atom's core shell, with the other electrons relaxed and the nuclei held, as in the main line of an X-ray photoelectron spectrum (XPS). It counts from the clean face's vacuum level, with the substrate's own lines held where they are on the clean face, as spectra are aligned in practice. A measured spectrum counts from the sample's Fermi level, and so lies several eV lower, so it's the distances between the lines here, the substrate's included, that compare with one. A shift is this line less the other, so that a positive one is a higher binding energy. Its initial-state part is the change in the depth of the shell's Kohn–Sham level without a hole, and its final-state part is the rest, which is negative where the hole is better screened. Satellites, multiplets and vibrations are left out.", "method": "Plane-wave PAW DFT in VASP 6.6.1, in r²SCAN, HSE06 and PBEsol, all on that one structure, with a cutoff of 450 eV, real-space projectors, Gaussian smearing of 0.05 eV, a shifted 2×2 mesh, and the Coulomb kernel cut off across the vacuum. The PAW files are Si_GW, H, Zn and C. Each energy is the difference of two self-consistent total energies, with and without the hole (ΔSCF). The hole is spherical and has no spin, and the rest of the core is frozen. The runs have no spin. The electron leaves the slab. Our own classical correction turns the thin slab, with a hole in every cell, into a thick solid with one hole. It treats the hole as a charge in a layered dielectric (after Komsa and Pasquarello, Phys. Rev. Lett. 110, 095505, 2013), whose permittivity is the slab's own answer to a field in r²SCAN. With a hole the bands' fillings are held, with few or no empty bands, so VASP's warnings of too few bands and of their order are expected. The energy is minimised until a step gains under 3 meV, or for at most 16 steps (twice, if those still gain over 30), in PBEsol from the ground state's orbitals, and then in each other functional from the last one's. That aims at the state which grows out of the ground state, though where the hole pulls an empty level down, electrons can drift into it. HSE06 took one point of that mesh, plus r²SCAN's change from there to the whole mesh. Charges are Bader's, from critic2, and count the hole's own. They're only a rough guide to a shift, since a hole makes its atom's basin swell, and the border between two atoms of one element moves easily. So a species' gain of Bader electrons overstates what the hole draws from the slab, most of all where its atom is bonded to the surface. A bond here is a distance within about 0.4 Å of the sum of two covalent radii.", "scale": "The calculation gives only differences, so each functional is made to match one measured line of each element, which no shift depends on: Zn 2p3/2 at 1021.8 eV from the Fermi level in zinc (as given by the X-Ray Data Booklet), with HSE06 made to match r²SCAN on ZnMe2 gas instead; C 1s at 290.84 eV in CH4 gas (as given by Wang and Chong, 2025); Si 2p3/2 at 107.1 eV in SiH4 gas (our estimate from the 107.3 eV that Ozaki et al., 2016 give for Si 2p, which we take for the doublet's centre). ", "known_errors": "Our lab check was on bare and ended faces of Si, Ge, diamond and SiC, small organic molecules on Si and Ge, and bare III–V faces. r²SCAN missed 31 measured shifts between two lines of one element in one sample by 0.12 eV on average, or 25% of their mean size (HSE06 by 0.12 eV and PBEsol by 0.14 eV), and by 0.6 at most, and had the right sign in 24 of the 25 of 0.2 eV or more. It missed 6 distances between lines of unlike elements by 0.17 eV on average, or 0.06% (HSE06 by 0.16 eV and PBEsol by 0.24 eV), and by 0.3 at most. In a change of those from one species or surface to another it missed by 0.23 eV, or 25% of the changes' mean size. That met our own marks. It had no case like this one, with such a species on this sort of substrate, so these values' errors may be larger. The scale of Zn is set in a metallic crystal, and carries over to other materials less well. On such scales r²SCAN's binding energies of gases were off from measurements by -0.1 to +0.1 eV for Sn, -1.2 to -0.3 eV for Ti, -1.1 to -0.3 eV for Cr, +0.3 to +0.4 eV for Fe and +0.2 to +0.9 eV for Co (at most 0.3%), and no other element was tested. A distance between such a line and another element's has that error too, and shifts between like compounds should be surer. On the molecules by which we chose the PAW files, r²SCAN's shifts differed on average from those of all-electron PySCF, whose whole core relaxes, by 0.14 eV for Zn (6%; 3 molecules; 0.29 eV in the final-state part alone), 0.05 eV for C (1%; 10 molecules; 0.03 eV in the final-state part alone) and 0.18 eV for Si (7%; 6 molecules; 0.11 eV in the final-state part alone). In tests on a few insulators and semiconductors, a line moved by 0.03 eV on average and 0.16 at most with the holes twice as far apart, at the same coverage (21 holes, in PBEsol); by 0.03 eV on average and 0.10 at most with a thicker slab (9 holes, in PBEsol); by 0.01 eV on average and 0.08 at most with a finer k-mesh (15 holes, in PBEsol); by 0.03 eV on average and 0.13 at most with a cutoff of 600 eV and exact projectors (9 holes, in r²SCAN). No shift of a surface species from a free molecule was checked against measurements, and such a one also has the error of the face's vacuum level. The lines are for this coverage, and include the field of the species in the other cells. In three PBEsol tests outside metals, a quarter of the coverage moved a line by 0.14 to 0.37 eV, or 14 to 27% of the species' change to the vacuum level. A line also depends on its structure: bonds 0.02 Å shorter moved one molecule's Hf 4f by 0.22 eV.", "substrate": {"about": "Its own lines are of a hole on one atom near the clean slab's middle, which is only 4 Å under its outermost atoms, moved by their initial-state shifts to the mean of that element's atoms there.", "binding_energy_eV": {"Si 2p3/2": {"r²SCAN": 103.85, "HSE06": 103.91, "PBEsol": 103.99}}, "standard_deviation_of_those_atoms'_levels_in_r²SCAN_eV": {"Si": 0.17}, "electronic_permittivity_in_the_slab's_middle_in_r²SCAN": 11.3, "change_of_the_vacuum_level_from_the_clean_face's_in_r²SCAN_eV": -0.26}, "lines": [{"line": "Zn 2p3/2", "atom": "Zn1", "which_is": "Zn in CH3Zn, bonded to C, and to Si of the surface", "atoms_like_it_with_itself": 1, "bond_lengths_ang": {"C": [1.93], "surface Si": [2.33]}, "height_over_the_clean_face's_outermost_heavy_atom_ang": 2.3, "binding_energy_eV": {"r²SCAN": 1027.32, "HSE06": 1027.34, "PBEsol": 1027.2}, "shifts": [{"from": "free ZnMe2's Zn bonded to 2 C", "eV": {"r²SCAN": -1.37, "HSE06": -1.35, "PBEsol": -1.46}, "initial-state_part_in_r²SCAN_eV": 0.75, "final-state_part_in_r²SCAN_eV": -2.12}], "in_r²SCAN": {"bader_charge_without_and_with_the_hole_e": [0.52, 0.85], "species'_gain_of_bader_electrons_with_the_hole": 0.54, "correction_for_the_hole's_images_already_included_eV": 2.83}}, {"line": "C 1s", "atom": "C2", "which_is": "C in CH3, bonded to 3 H, and to Si of the surface", "atoms_like_it_with_itself": 1, "bond_lengths_ang": {"H": [1.09, 1.09, 1.09], "surface Si": [1.89]}, "height_over_the_clean_face's_outermost_heavy_atom_ang": 1.8, "binding_energy_eV": {"r²SCAN": 289.01, "HSE06": 289.03, "PBEsol": 288.98}, "shifts": [{"from": "free ZnMe2's C bonded to 3 H and Zn", "eV": {"r²SCAN": -0.55, "HSE06": -0.53, "PBEsol": -0.71}, "initial-state_part_in_r²SCAN_eV": 1.29, "final-state_part_in_r²SCAN_eV": -1.84}], "in_r²SCAN": {"bader_charge_without_and_with_the_hole_e": [-0.7, -1.41], "species'_gain_of_bader_electrons_with_the_hole": 0.3, "correction_for_the_hole's_images_already_included_eV": 2.74}}, {"line": "C 1s", "atom": "C3", "which_is": "C in CH3Zn, bonded to 3 H and Zn", "atoms_like_it_with_itself": 1, "bond_lengths_ang": {"H": [1.09, 1.09, 1.09], "Zn": [1.93]}, "height_over_the_clean_face's_outermost_heavy_atom_ang": 4.2, "doubt": "The hole draws much of an electron from the slab, although it lies over 4 Å above the surface. That state may be weak in a spectrum, whose main line would then lie higher.", "binding_energy_eV": {"r²SCAN": 288.54, "HSE06": 288.54, "PBEsol": 288.63}, "shifts": [{"from": "free ZnMe2's C bonded to 3 H and Zn", "eV": {"r²SCAN": -1.02, "HSE06": -1.01, "PBEsol": -1.06}, "initial-state_part_in_r²SCAN_eV": 0.51, "final-state_part_in_r²SCAN_eV": -1.53}], "in_r²SCAN": {"bader_charge_without_and_with_the_hole_e": [-0.38, -1.21], "species'_gain_of_bader_electrons_with_the_hole": 0.45, "correction_for_the_hole's_images_already_included_eV": 3.25}}, {"line": "Si 2p3/2", "atom": "Si4", "which_is": "surface Si bonded to H and 2 Si, and to C of the species", "atoms_like_it_with_itself": 1, "bond_lengths_ang": {"H": [1.5], "Si": [2.35, 2.36], "species C": [1.89]}, "height_over_the_clean_face's_outermost_heavy_atom_ang": 0.1, "binding_energy_eV": {"r²SCAN": 104.37, "HSE06": 104.41, "PBEsol": 104.4}, "shifts": [{"from": "the substrate's own line", "eV": {"r²SCAN": 0.52, "HSE06": 0.5, "PBEsol": 0.41}, "initial-state_part_in_r²SCAN_eV": 0.03, "final-state_part_in_r²SCAN_eV": 0.49}], "in_r²SCAN": {"bader_charge_without_and_with_the_hole_e": [1.35, 0.06], "correction_for_the_hole's_images_already_included_eV": 2.47}}, {"line": "Si 2p3/2", "atom": "Si5", "which_is": "surface Si bonded to H and 2 Si, and to Zn of the species", "atoms_like_it_with_itself": 1, "bond_lengths_ang": {"H": [1.5], "Si": [2.36, 2.36], "species Zn": [2.33]}, "height_over_the_clean_face's_outermost_heavy_atom_ang": 0.1, "binding_energy_eV": {"r²SCAN": 103.82, "HSE06": 103.87, "PBEsol": 103.95}, "shifts": [{"from": "the substrate's own line", "eV": {"r²SCAN": -0.02, "HSE06": -0.04, "PBEsol": -0.04}, "initial-state_part_in_r²SCAN_eV": -0.3, "final-state_part_in_r²SCAN_eV": 0.28}], "in_r²SCAN": {"bader_charge_without_and_with_the_hole_e": [0.56, -0.61], "correction_for_the_hole's_images_already_included_eV": 2.52}}], "agreement_of_the_functionals": {"shifts_whose_sign_they_agree_on": 4, "shifts_whose_sign_they_disagree_on": 0, "other_shifts_within_0.1_eV_of_zero_in_one_or_more": 1, "their_mean_span": "0.09 eV, or 13% of the shifts' mean size"}, "clean_face's_top_atoms'_binding_energies_in_r²SCAN_eV": ["Si bonded to H and 3 Si, 0.0 Å deep: 104.12", "Si bonded to 4 Si, 1.2 Å deep: 103.87"], "structure": {"about": "In Å, with z along the outward normal. The atoms with lines are numbered, and the rest of the species and the slab's nearest atoms follow.", "cell_ang": [[10.872, 0.0, 0.0], [0.0, 10.872, 0.0], [0.0, 0.0, 24.0]], "atoms": ["Zn1 0.00 0.00 0.00", "C2 -2.44 1.70 -0.56", "C3 0.10 0.50 1.86", "Si4 -2.95 2.39 -2.24", "Si5 0.18 -0.68 -2.22", "H 0.86 -0.07 2.38", "H -0.86 0.34 2.35", "H 0.34 1.56 1.95", "H -2.22 0.63 -0.64", "H -3.27 1.81 0.15", "H -1.57 2.22 -0.14", "H -3.95 3.46 -1.96", "H 1.24 -1.74 -2.15", "Si -4.09 0.83 -3.57", "Si -1.35 3.53 -3.55", "Si -1.43 -1.80 -3.53", "Si 1.29 0.90 -3.57", "H 0.12 4.80 -0.94", "H -5.36 -0.63 -0.95"]}, "run_times": ["the ground state of a slab in VASP, in PBEsol and then r²SCAN, with its answer to a field (89 atoms): 436 s on 16 vCPUs (AMD EPYC).", "the ground state of a slab in VASP, in PBEsol and then r²SCAN and then HSE06 (89 atoms): 530 s on 16 vCPUs (AMD EPYC).", "a core hole of a slab in VASP, in PBEsol and then r²SCAN, 5 runs (89 atoms): 164 to 279 s each on 16 vCPUs (AMD EPYC, Intel Xeon).", "a core hole of a slab in VASP, in PBEsol and then r²SCAN and then HSE06, 5 runs (89 atoms): 305 to 488 s each on 16 vCPUs (AMD EPYC)."]}